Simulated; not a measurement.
{"formula": "BaAg2TiO4", "space_group": "I222", "property": "effective masses", "method": {"name": "r²SCAN without spin–orbit coupling or phonons, as the bare bands' conductivity masses, averaged over each edge's carriers at 300 K", "program": "The DFT code and BoltzTraP2 26.3.1"}, "notes": ["A carrier's mass is the harmonic mean over directions.", "The distance to the next band is the least at one k-point, among the states within 0.1 eV of the edge.", "Coordinates of k are in the reciprocal axes of the conventional cell.", "The remaining notes are on the crystal's structure and ground state.", "r²SCAN puts Cu's and Ag's filled d levels too high, so such a compound's gap is typically 0.8 to 1.5 eV too narrow, and can close."], "caution": "Some of these results are doubtful; see the notes after them.", "values": {"electron_mass_mₑ": 0.72, "electron_masses_by_direction_mₑ": {"along a": 0.6, "along b": 0.72, "along c": 0.89}, "electron_density_of_states_mass_mₑ": 0.73, "effective_density_of_conduction_states_at_300_K_per_cm3": 1.6e+19, "conduction_bottom_at": "Γ", "distance_to_the_next_conduction_band_eV": 1.9, "hole_mass_mₑ": 1.1, "hole_masses_by_direction_mₑ": {"along c": 0.94, "along a": 1.0, "along b": 1.6}, "hole_density_of_states_mass_mₑ": 1.1, "effective_density_of_valence_states_at_300_K_per_cm3": 3e+19, "valence_top_at": "zone-boundary point k = (0, 0, 1)", "distance_to_the_next_valence_band_eV": 1.23}, "structure": {"cell": {"a": 5.828, "b": 6.063, "c": 7.119}, "sites": [["Ag", "4i", 0, 0, 0.2917], ["Ba", "2b", 0.5, 0, 0], ["Ti", "2d", 0, 0.5, 0], ["O", "8k", 0.1741, 0.3237, 0.1534]], "relaxed_in": "r²SCAN", "starting_structure": "a calculated one from the Alexandria database"}, "ground_state": {"method": "r²SCAN", "program": "dft", "energy_above_hull_meV_per_atom": 102, "magnetic_order": "none"}, "notes_on_the_results": {"notes": ["The gap of these bands, 1.14 eV, is well under HSE06's with spin–orbit coupling, 2.02, so their edges may be other states than the real ones, or have other shapes."], "on_the_method": {"known_error": "These bands' gap is far from HSE06's, which our tests don't cover, and a light band's mass can then be off by a factor of two or more."}}, "run_times": {"this_property": ["r²SCAN single point with band energies, 3 runs (8 atoms, 4×4×4 k-mesh): from 21 s (bands at 172 k-points) to 29 s (bands at 77 k-points) on 4 vCPUs (Intel Xeon), summing to 74 s.", "r²SCAN single point with band energies, 2 runs (8 atoms, 4×4×4 k-mesh, bands at 320 k-points): 14 to 16 s each on 16 vCPUs (AMD EPYC).", "BoltzTraP2, band interpolation and Boltzmann transport (8 atoms, 2 bands, 374 irreducible k-points): 5 s on 4 vCPUs (AMD EPYC).", "Together these used 13 vCPU-minutes."]}}